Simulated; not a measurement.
{"formula": "Ti4VCo3", "space_group": "Pmmm", "property": "electric field gradients and quadrupole couplings", "method": {"name": "r²SCAN", "program": "dft", "known_error": "In our tests on 74 crystals, none a known magnet or with a U, 83 quadrupole couplings lay typically 10% from the measured ones, but small ones can be far off, and in four salts with nearly degenerate d orbitals Fe's Mössbauer splittings were mostly 1.6 to 3 times too large."}, "notes": ["The gradients are for atoms at rest. Vzz is the tensor's principal value of largest size. A coupling is the size of eQVzz/h, for the isotope's tabulated quadrupole moment Q (Stone, IAEA, INDC(NDS)-0833, 2021). A site's number counts its element's sites in the structure's order.", "The gradients are those of the magnetic state, whose order, uneven filling of the orbitals or slight distortion can give a site a gradient or an asymmetry that the structure's symmetry forbids. Where it makes a site's atoms differ, the largest is given. An NQR line leaves out the hyperfine field of that order, which would split it.", "The remaining notes are on the crystal's structure and ground state.", "r²SCAN puts the magnetic metals Cr, Fe and Co too low in energy beside many of their compounds, so one that has been made can seem unstable, most of all where that element is among its competing phases.", "r²SCAN can give a metal moments that are too large, or that the real one lacks, and can choose the wrong order."], "caution": "Some of these results are doubtful; see the notes after them.", "values": {"sites": {"Ti1": {"Vzz_1e21_V_per_m2": 1.76, "asymmetry": 0.89, "isotope": "49Ti", "quadrupole_coupling_size_MHz": 10.5, "highest_NQR_line_MHz": 2.06}, "Ti2": {"Vzz_1e21_V_per_m2": 0.28, "asymmetry": 0.41, "isotope": "49Ti", "quadrupole_coupling_size_MHz": 1.65, "highest_NQR_line_MHz": 0.348}, "Ti3": {"Vzz_1e21_V_per_m2": 0.05, "asymmetry": 0.94, "isotope": "49Ti", "quadrupole_coupling_size_MHz": 0.328, "highest_NQR_line_MHz": 0.064}, "V": {"Vzz_1e21_V_per_m2": -3.3, "asymmetry": 0.54, "Vzz_axis": "along a", "isotope": "51V", "quadrupole_coupling_size_MHz": 4.15, "highest_NQR_line_MHz": 0.863}, "Co1": {"Vzz_1e21_V_per_m2": 0.72, "asymmetry": 0.99, "isotope": "59Co", "quadrupole_coupling_size_MHz": 7.27, "highest_NQR_line_MHz": 1.39}, "Co2": {"Vzz_1e21_V_per_m2": 1.81, "asymmetry": 0.13, "isotope": "59Co", "quadrupole_coupling_size_MHz": 18.3, "highest_NQR_line_MHz": 3.93}}}, "structure": {"cell": {"a": 3.042, "b": 4.26, "c": 8.568}, "sites": [["Ti", "1a", 0, 0, 0], ["Ti", "1c", 0, 0, 0.5], ["Ti", "2r", 0, 0.5, 0.2583], ["V", "1f", 0.5, 0.5, 0], ["Co", "1h", 0.5, 0.5, 0.5], ["Co", "2s", 0.5, 0, 0.2521]], "relaxed_in": "r²SCAN", "starting_structure": "a calculated one from the Alexandria database"}, "ground_state": {"method": "r²SCAN", "program": "dft", "energy_above_hull_meV_per_atom": 32, "magnetic_order": "ferrimagnetic"}, "notes_on_the_results": {"notes": ["By Löwdin's projections, V's d orbitals hold 4.01 electrons, and dxy + dx²−y² − (dxz + dyz)/2 − dz² is −0.11, with z along the axis of Vzz. These counts move charge from anions to cations, so they compare only between sites with like neighbours, and to about 0.03 electron. A positive imbalance makes Vzz more positive, but uneven p orbitals, which aren't counted, often outweigh it.", "At Ti1, Ti2, Ti3, Co1 and Co2, a coarser mesh of k-points may change the gradient by up to a quarter, or by 0.04 × 10²¹ V/m² where it is small.", "Where the asymmetry is near 1, Vzz's sign and axis say little."]}, "run_times": {"this_property": ["r²SCAN single point with electric field gradients, 2 runs (8 atoms, spin-polarised): 70 s (1,650 k-points) and 2.4 min (3,458 k-points) on 16 vCPUs (AMD EPYC).", "r²SCAN single point (8 atoms, 800 k-points, spin-polarised): 44 s on 16 vCPUs (AMD EPYC).", "Together these used 68 vCPU-minutes."]}}